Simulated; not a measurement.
{"material": "amorphous SiO₂/largely crystalline HfO₂ with an oxide layer of 75% Cs and 25% Mg", "family": "dipole layers between amorphous silica and largely crystalline hafnia", "design": {"dopant": "Cs", "codopant": "Mg", "share": 25}, "added_cations_1e14_per_cm2": {"Cs": 5.44, "Mg": 1.81}, "method": "Learned potentials made this structure. NEP89 quenched the two films, and PET-MAD relaxed them, and then, with every mass set to 25 u, melted the middle of the stack at 5000 K, held it at 3200 K for 4.5 ps, cooled it to 1400 K in 9 ps and then to 100 K, and relaxed it. r²SCAN at 500 eV (PAW, Γ point, dipole correction) then relaxed it for up to 12 steps, towards 0.12 eV/Å. Atoms tagged 0 stayed where the potentials put them, and those tagged 2 moved as one body. The undoped stacks' and crystalline oxides' values were calculated beforehand in the DFT code, with the same PAW files. A threshold shift is the vacuum step of a blank, which is the same stack with a layer of HfO₂, less this stack's.", "check_against_measurements": "This method missed its check: for six elements, differences between mean shifts were 0.32 V off, where 0.25 was allowed and predicting no change gives 0.44. That supports a large change's direction, and not its size. The other quantities are unchecked. No measured shift was compared for Cs.", "limits": "There is no silicon channel, gate metal or fixed charge, and the layer was put at the interface by hand. The potentials have no explicit long-range electrostatics. PET-MAD's energies favour large dipoles more than r²SCAN's do, so it probably exaggerates differences between layers. The slab's free faces can set its gap. The melt's height is fixed by an assumed volume for each oxide, which the added thickness mostly repeats.", "note": "This is one small glass. Its step scatters from glass to glass by 0.6 to 1.2 V, depending on the layer, so only the mean of many is a prediction. A state's shares are as the DFT code divides it among the atoms, and another division would give other shares.", "zero_of_the_shifts": "The blank only adds HfO₂ to HfO₂, which should shift nothing, yet its vacuum step lies 0.26 ± 0.05 V from that of the stack with no layer, for an unknown cause. So the zero of these shifts is unsure by about that much, and those from the blank were mostly more negative than the measured ones.", "threshold_shift_of_all_cells_V": {"mean": -1.752, "standard_error": 0.116, "cells": 122, "mean_from_the_stack_with_no_layer": -1.481}, "r2SCAN": {"vacuum_step_hafnia_less_silica_eV": 0.882, "slab_gap_eV": 3.267, "highest_filled_state_shares": {"O": 0.95, "Si": 0.0, "Hf": 0.04, "Cs": 0.0, "Mg": 0.0}, "lowest_empty_state_shares": {"O": 0.68, "Si": 0.22, "Hf": 0.01, "Cs": 0.09, "Mg": 0.0}, "threshold_shift_V": -1.88, "largest_force_left_eV_per_angstrom": 0.454, "dopants": {"Cs": {"effective_coordination_number": 5.72, "oxygen_bond_angstrom": 3.122, "share_of_its_oxygens_on_Si": 0.56, "share_of_its_oxygens_on_Hf": 0.52}, "Mg": {"effective_coordination_number": 4.46, "oxygen_bond_angstrom": 2.001, "share_of_its_oxygens_on_Si": 0.0, "share_of_its_oxygens_on_Hf": 1.0}}, "Si_O_Si_bridges": 46, "oxygens_on_one_Si": 4, "O_O_bonds": 0}, "structure_from_the_learned_potentials": {"cell_angstrom": [10.5, 10.5, 30.0], "elements": "O O Si Si Si Si O Si O O O Si O O O O O O O O Si Si Si Si O O O O O O O Si O O O O O O Si O Si O O O Si Si Si Si O O Si Si Si O O O Si O O O O O O Si Si Si O O O O O O Hf O O O Hf O Hf O O Hf Hf O Hf O O O O Hf O Hf Hf O O O O O O O O O O O O O O O O Hf O O Hf Hf O Hf O O O O Hf Hf Hf O Hf Hf Hf Hf O O O O O O Hf O O O O Hf Hf O O Hf Cs Cs Cs Cs O Mg Cs Cs O Mg O O O", "tags": "0100001111100111010100100100001000100110110110111110111110110001001100001121112222212221222111221122212121111112122221121212122112112221121121211111111111111", "positions_angstrom": [[1.488, 1.186, 7.019], [3.694, 1.376, 10.139], [5.208, 3.607, 6.363], [2.001, 6.512, 8.584], [0.108, 1.765, 7.714], [2.524, 10.424, 6.793], [0.36, 3.787, 11.185], [8.731, 0.314, 11.736], [5.738, 3.95, 12.796], [3.486, 10.251, 12.25], [3.714, 2.418, 12.624], [10.142, 4.735, 8.014], [2.964, 9.984, 8.312], [7.651, 7.942, 10.551], [4.76, 9.474, 10.152], [8.478, 10.485, 13.275], [0.076, 7.246, 5.22], [8.693, 7.872, 13.167], [6.92, 10.474, 6.232], [7.48, 8.952, 15.333], [5.449, 0.636, 6.566], [6.545, 5.991, 6.505], [4.089, 3.961, 13.107], [3.738, 6.014, 6.228], [5.057, 3.62, 7.98], [6.523, 3.988, 10.211], [7.717, 6.801, 5.749], [5.443, 2.107, 5.886], [2.614, 6.814, 5.396], [1.752, 9.341, 5.862], [2.342, 6.8, 10.14], [5.653, 4.68, 9.043], [9.348, 0.839, 7.204], [1.266, 7.563, 7.588], [5.913, 9.22, 12.701], [9.539, 5.99, 7.193], [3.376, 6.123, 7.813], [4.043, 7.584, 11.834], [9.492, 4.637, 10.905], [9.103, 8.836, 6.335], [4.688, 9.123, 11.764], [0.29, 1.79, 9.323], [10.342, 3.314, 7.233], [9.524, 1.691, 11.655], [6.818, 4.478, 11.734], [9.23, 7.217, 6.149], [3.162, 1.242, 11.676], [8.614, 9.157, 14.284], [4.65, 5.564, 9.983], [9.179, 4.491, 9.321], [0.352, 2.169, 10.887], [4.172, 0.146, 9.191], [3.637, 6.249, 11.02], [8.362, 3.982, 11.901], [9.517, 6.203, 11.37], [9.526, 9.661, 10.824], [8.187, 7.11, 11.832], [7.96, 9.428, 8.429], [1.555, 1.436, 11.644], [7.413, 0.224, 10.752], [6.523, 4.466, 5.937], [3.907, 4.44, 5.8], [3.986, 0.092, 6.046], [8.069, 9.399, 10.013], [1.427, 7.761, 5.971], [8.323, 10.082, 7.002], [3.33, 5.078, 12.121], [3.761, 4.195, 14.62], [5.176, 6.732, 6.038], [1.083, 5.178, 8.624], [6.45, 5.825, 8.156], [5.37, 0.556, 8.185], [4.006, 7.077, 20.507], [5.563, 0.374, 21.166], [7.418, 4.204, 22.958], [9.557, 8.511, 17.748], [10.397, 10.072, 16.884], [3.974, 8.483, 19.027], [7.418, 7.985, 24.337], [0.423, 6.738, 22.756], [3.918, 4.21, 22.968], [5.669, 5.321, 23.241], [3.916, 7.988, 24.343], [0.755, 5.937, 18.867], [5.668, 0.077, 23.25], [0.418, 4.209, 22.967], [9.168, 1.439, 24.73], [5.751, 2.845, 20.805], [2.167, 1.444, 24.737], [3.918, 2.74, 24.361], [5.668, 1.441, 24.727], [9.147, 3.009, 18.104], [7.465, 6.73, 20.621], [2.188, 0.322, 21.049], [2.168, 9.136, 24.774], [2.168, 3.889, 24.78], [3.916, 5.665, 19.09], [1.933, 8.085, 20.445], [9.164, 3.884, 24.779], [0.421, 9.463, 22.957], [3.91, 1.491, 22.774], [3.889, 0.532, 19.062], [2.167, 6.694, 24.721], [9.151, 7.907, 20.33], [7.417, 1.486, 22.772], [7.128, 2.973, 18.592], [9.144, 2.589, 20.13], [0.719, 3.088, 18.758], [7.065, 5.785, 18.933], [7.371, 1.525, 20.544], [9.594, 1.454, 16.925], [3.906, 6.739, 22.757], [10.018, 6.499, 17.394], [0.42, 7.986, 24.342], [5.67, 9.132, 24.769], [2.168, 0.082, 23.255], [7.418, 9.459, 22.951], [10.078, 9.454, 14.974], [0.588, 6.554, 15.895], [3.916, 9.463, 22.957], [0.325, 6.817, 20.707], [0.418, 2.739, 24.362], [3.956, 1.75, 20.656], [9.169, 6.689, 24.709], [0.404, 1.609, 20.586], [9.168, 5.32, 23.241], [2.168, 5.326, 23.246], [2.199, 4.301, 19.523], [5.653, 5.496, 21.11], [5.671, 3.886, 24.78], [1.818, 9.75, 17.204], [5.883, 7.996, 20.6], [5.666, 6.692, 24.708], [0.42, 1.491, 22.775], [7.418, 2.737, 24.358], [9.179, 4.7, 17.045], [9.19, 0.355, 21.194], [9.167, 9.13, 24.767], [2.107, 5.555, 21.115], [5.707, 4.307, 19.408], [9.17, 0.076, 23.25], [3.893, 3.22, 19.057], [7.416, 6.733, 22.753], [2.347, 9.721, 19.238], [1.212, 8.179, 12.862], [6.708, 6.193, 15.261], [3.027, 1.997, 16.59], [0.386, 4.053, 14.466], [2.126, 2.844, 20.909], [9.061, 9.654, 19.581], [5.969, 0.798, 14.569], [3.29, 7.13, 16.482], [7.336, 0.039, 19.241], [5.551, 9.676, 19.577], [9.208, 5.537, 21.158], [0.33, 0.128, 19.136], [6.953, 6.072, 12.092]]}, "structure_after_r2SCAN": {"cell_angstrom": [10.5, 10.5, 30.0], "elements": "O O Si Si Si Si O Si O O O Si O O O O O O O O Si Si Si Si O O O O O O O Si O O O O O O Si O Si O O O Si Si Si Si O O Si Si Si O O O Si O O O O O O Si Si Si O O O O O O Hf O O O Hf O Hf O O Hf Hf O Hf O O O O Hf O Hf Hf O O O O O O O O O O O O O O O O Hf O O Hf Hf O Hf O O O O Hf Hf Hf O Hf Hf Hf Hf O O O O O O Hf O O O O Hf Hf O O Hf Cs Cs Cs Cs O Mg Cs Cs O Mg O O O", "tags": "0100001111100111010100100100001000100110110110111110111110110001001100001121112222212221222111221122212121111112122221121212122112112221121121211111111111111", "positions_angstrom": [[1.488, 1.186, 7.019], [3.656, 1.37, 10.121], [5.208, 3.607, 6.363], [2.001, 6.512, 8.584], [0.108, 1.765, 7.714], [2.524, 10.424, 6.793], [0.33, 3.78, 11.163], [8.62, 0.35, 11.676], [5.724, 3.835, 12.722], [3.406, 10.224, 12.222], [3.636, 2.395, 12.587], [10.142, 4.735, 8.014], [2.964, 9.984, 8.312], [7.508, 7.925, 10.463], [4.756, 9.483, 10.171], [8.321, 10.554, 13.213], [0.076, 7.246, 5.22], [8.505, 7.879, 13.017], [6.92, 10.474, 6.232], [7.691, 8.965, 15.34], [5.449, 0.636, 6.566], [6.545, 5.991, 6.505], [4.087, 3.894, 13.083], [3.738, 6.014, 6.228], [5.057, 3.62, 7.98], [6.531, 3.929, 10.158], [7.717, 6.801, 5.749], [5.443, 2.107, 5.886], [2.614, 6.814, 5.396], [1.752, 9.341, 5.862], [2.344, 6.776, 10.136], [5.653, 4.68, 9.043], [9.348, 0.839, 7.204], [1.266, 7.563, 7.588], [5.824, 9.202, 12.778], [9.539, 5.99, 7.193], [3.376, 6.123, 7.813], [4.022, 7.575, 11.827], [9.456, 4.617, 10.884], [9.103, 8.836, 6.335], [4.625, 9.128, 11.798], [0.264, 1.777, 9.312], [10.342, 3.314, 7.233], [9.46, 1.698, 11.6], [6.784, 4.411, 11.692], [9.23, 7.217, 6.149], [3.104, 1.21, 11.656], [8.585, 9.163, 14.061], [4.664, 5.565, 9.976], [9.163, 4.465, 9.295], [0.315, 2.164, 10.87], [4.172, 0.146, 9.191], [3.643, 6.236, 11.02], [8.334, 3.958, 11.881], [9.417, 6.199, 11.274], [9.397, 9.651, 10.827], [8.063, 7.065, 11.711], [7.96, 9.428, 8.429], [1.494, 1.401, 11.614], [7.306, 0.245, 10.69], [6.523, 4.466, 5.937], [3.907, 4.44, 5.8], [3.986, 0.092, 6.046], [7.962, 9.392, 10.003], [1.427, 7.761, 5.971], [8.323, 10.082, 7.002], [3.358, 5.051, 12.106], [3.864, 4.154, 14.601], [5.176, 6.732, 6.038], [1.083, 5.178, 8.624], [6.45, 5.825, 8.156], [5.37, 0.556, 8.185], [3.087, 6.02, 20.294], [4.634, -0.671, 20.888], [6.473, 3.144, 22.686], [8.68, 7.461, 17.376], [9.438, 9.22, 16.738], [3.056, 7.431, 18.822], [6.473, 6.925, 24.064], [-0.522, 5.678, 22.483], [2.973, 3.15, 22.695], [4.724, 4.261, 22.969], [2.971, 6.928, 24.07], [-0.069, 4.906, 18.581], [4.723, -0.983, 22.977], [-0.527, 3.149, 22.695], [8.223, 0.379, 24.457], [4.803, 1.797, 20.55], [1.222, 0.384, 24.465], [2.973, 1.68, 24.088], [4.723, 0.381, 24.455], [8.252, 2.173, 17.992], [6.544, 5.659, 20.349], [1.224, -0.724, 20.769], [1.223, 8.076, 24.501], [1.223, 2.829, 24.508], [2.998, 4.611, 18.875], [0.983, 7.03, 20.194], [8.219, 2.824, 24.506], [-0.524, 8.403, 22.685], [2.965, 0.431, 22.502], [2.951, -0.526, 18.79], [1.222, 5.634, 24.448], [8.23, 6.822, 19.984], [6.472, 0.426, 22.5], [6.22, 1.909, 18.386], [8.221, 1.595, 19.972], [-0.202, 2.095, 18.528], [6.102, 4.715, 18.668], [6.435, 0.488, 20.271], [8.64, 0.672, 16.785], [2.961, 5.679, 22.484], [9.28, 5.529, 17.081], [-0.525, 6.926, 24.07], [4.725, 8.072, 24.496], [1.223, -0.978, 22.982], [6.473, 8.399, 22.678], [10.067, 9.319, 14.683], [-0.196, 5.506, 15.532], [2.971, 8.404, 22.685], [-0.599, 5.748, 20.442], [-0.527, 1.679, 24.089], [3.022, 0.693, 20.39], [8.224, 5.629, 24.437], [-0.534, 0.574, 20.354], [8.223, 4.26, 22.969], [1.223, 4.266, 22.974], [1.296, 3.248, 19.276], [4.714, 4.444, 20.849], [4.726, 2.826, 24.507], [0.881, 8.686, 17.026], [4.975, 6.936, 20.344], [4.721, 5.632, 24.435], [-0.525, 0.431, 22.502], [6.473, 1.677, 24.085], [8.277, 3.826, 16.836], [8.241, -0.7, 20.91], [8.222, 8.07, 24.495], [1.173, 4.504, 20.858], [4.75, 3.261, 19.163], [8.224, -0.984, 22.978], [2.966, 2.151, 18.755], [6.471, 5.673, 22.481], [1.415, 8.649, 18.996], [1.08, 7.318, 13.27], [6.194, 6.404, 15.2], [2.205, 0.747, 16.298], [-0.727, 2.789, 14.48], [1.207, 1.794, 20.655], [8.102, 8.604, 19.344], [5.92, 0.695, 15.272], [2.541, 5.997, 16.407], [6.392, -1.005, 18.929], [4.622, 8.618, 19.353], [8.279, 4.473, 20.864], [-0.658, -0.878, 18.842], [6.858, 6.015, 11.994]]}, "run_times": ["melt and quench of 2 cells with the learned potential PET-MAD, 64 runs (157 atoms): 2,923 to 5,324 s each on 4 vCPUs (AMD EPYC, Intel Xeon).", "r²SCAN relaxation, 126 runs (157 atoms): 111 to 1,093 s each on 16 vCPUs (AMD EPYC, Intel Xeon).", "HSE06 single point, 4 runs (157 atoms): 379 to 848 s each on 16 vCPUs (AMD EPYC, Intel Xeon)."]}